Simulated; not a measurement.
{"material": "ErS on Si(111)", "family": "metallic compounds on silicon and germanium", "design": {"semiconductor": "Si", "face": "(111)", "contact": "ErS"}, "name": "ErS on Si(111)", "semiconductor": "Si", "semiconductor_face": "(111)", "contact": "ErS", "contact_structure": "relaxed from COD 1527342", "contact_space_group": "Fm-3m", "spin": "none, so any magnetic order is left out", "terminating_element": null, "segregated_element": null, "method": "Periodic cells of alternating semiconductor and contact, each with two interfaces and its own orientation of the contact, which takes the strain. The learned potential PET-MAD chose each cell's endings and arrangement. Our DFT code then relaxed all but the semiconductor's middle in r²SCAN (PAW, 480 eV). A barrier joins r²SCAN's Fermi level to the bulk's HSE06 band edges through the electrostatic potential in that middle, with spin–orbit coupling in the valence edge. It and the interface energy are means of the cell's two interfaces. The interface energy is against the bulk semiconductor and the strained contact, whose strain energy is the learned potential's, at the chemical potentials given, which are in the middle of any range that is left free, and against the pure element for any added atoms. That with no reservoir has each cell at the potentials that favour it least, of those that the two crystals allow. A relaxation has settled once its forces are under 0.12 eV/Å and the next step promises under 0.03 eV, or once they are under 0.35 eV/Å and two steps have gained under 0.03 eV.", "check_against_measurements": {"summary": "This method failed its comparison with measurements on such contacts. Against published barriers of 12 compound contacts on Si and Ge, half of them sputtered nitrides and most with one reading, it was 0.30 eV off (root mean square). The difference between two contacts was 0.36 eV off, which is worse than the 0.26 eV of predicting none, and had the right sign in only 7 of 18 pairs that differ by 0.2 eV or more. Three of the nitrides, including the worst miss, had an amorphous layer at the interface, which the calculation lacks, but it fails without them too. SiGe and interface energies are unchecked. So these values are this method's, and aren't known to be a real contact's.", "properties": {}}, "known_limit": "Where our DFT code holds a lanthanide's 4f shell in the core, it uses pslibrary's PAW files with an added f projector. That projector was set by agreement with VASP, so a repeat in VASP isn't wholly independent.", "notes": ["the 4f electrons of Er are held in the core, as for a trivalent atom", "every interface is clean and at 0 K; the search lets the outer 3 to 4 Å of each crystal mix, which for a reactive metal can take up most or all of the contact, as that may be only 11 Å thick", "the search is short and can miss the lowest arrangement, and the barriers have no image lowering or band bending", "the k-mesh is shifted to leave out the zone's centre, so states at a band's very edge aren't sampled; a negative barrier means that the Fermi level lies in the band, and its size is rough", "VASP supplied the band edges' small steps from the k-mesh to the true extrema, and the spin–orbit shift", "the learned potential was given Y in place of Er"], "electron_barrier_eV": 0.33, "hole_barrier_eV": 0.78, "hse06_band_gap_eV": 1.12, "interface_energy_J_per_m2": 0.56, "interface_energy_with_no_reservoir_J_per_m2": 0.94, "values_are": "means over the cells", "cells_without_a_result": 0, "barrier_standard_error_eV": 0.09, "barrier_standard_error_is": "from these cells' scatter", "chemical_potentials_against_the_elements_eV": {"Si": 0.0, "Er": -2.24, "S": -2.24}, "cells": [{"contact_face": "(111)", "contact_strains_percent": [-0.0, -0.0], "area_angstrom2": 38.4, "formula": "Er13S12Si48", "electron_barrier_eV": 0.17, "hole_barrier_eV": 0.95, "interface_energy_J_per_m2": 0.55, "k_mesh": [6, 6, 1], "largest_force_eV_per_angstrom": 0.057, "relaxation_settled": true, "thickest_mixed_layer_angstrom": 0.0, "contact_atoms": 25, "contact_atoms_over_3.6_angstrom_from_the_semiconductors": 21, "structure_from_the_learned_potential": {"lattice_angstrom": [[0.0, 6.662, 0.0], [-5.77, -3.331, 0.0], [1.888, 3.323, 39.649]], "species": ["Er", "Er", "Er", "S", "S", "S", "Er", "Er", "Si", "Si", "Si", "Si", "Si", "Si", "Si", "Si", "Si", "Si", "Si", "Si", "Si", "Si", "Si", "Si", "Si", "Si", "Si", "Si", "Si", "Si", "Si", "Si", "Si", "Si", "Si", "Si", "Si", "Si", "Si", "Si", "Si", "Si", "Si", "Si", "Si", "Si", "Si", "Si", "Si", "Si", "Si", "Si", "Si", "Si", "Si", "Si", "Er", "Er", "S", "S", "S", "Er", "Er", "Er", "S", "S", "S", "Er", "Er", "Er", "S", "S", "S"], "cartesian_positions_angstrom": [[-1.913, -1.077, -16.592], [-0.015, 2.212, -16.589], [-3.81, 2.21, -16.59], [-3.868, -0.013, -14.939], [-1.914, 3.375, -14.941], [-5.728, 3.318, -14.939], [-3.837, 4.448, -13.28], [-5.762, 1.118, -13.279], [-1.914, -1.057, -11.425], [-3.797, 2.205, -11.425], [-0.034, 2.203, -11.428], [-5.733, 3.324, -10.59], [-3.867, -0.009, -10.59], [-1.914, 3.369, -10.589], [-1.915, 3.332, -8.231], [-5.759, 3.333, -8.231], [-3.844, 0.001, -8.231], [-1.917, 1.108, -7.465], [-5.765, 1.113, -7.464], [-3.837, 4.442, -7.464], [-1.923, 1.11, -5.104], [-3.846, -2.221, -5.104], [0.0, 4.442, -5.104], [0.0, 2.221, -4.318], [-1.923, -1.11, -4.318], [-3.846, 2.221, -4.318], [0.0, 2.221, -1.963], [-1.923, -1.11, -1.963], [-3.846, 2.221, -1.963], [-3.846, 0.0, -1.178], [0.0, 6.662, -1.178], [-1.923, 3.331, -1.178], [-3.846, 0.0, 1.178], [0.0, 6.662, 1.178], [-1.923, 3.331, 1.178], [-1.923, 1.11, 1.963], [-3.846, -2.221, 1.963], [0.0, 4.442, 1.963], [-1.923, 1.11, 4.318], [-3.846, -2.221, 4.318], [0.0, 4.442, 4.318], [0.0, 2.221, 5.104], [-1.923, -1.11, 5.104], [-3.846, 2.221, 5.104], [-1.927, 5.551, 7.462], [-3.849, 2.217, 7.462], [-5.776, -1.116, 7.464], [-3.851, -0.003, 8.228], [-1.93, 3.331, 8.229], [-5.773, 3.324, 8.231], [-1.967, 3.347, 10.587], [-3.832, 0.016, 10.588], [-0.015, 6.626, 10.591], [-3.905, -2.198, 11.423], [-0.016, 4.387, 11.427], [-1.897, 1.135, 11.428], [-1.944, -1.114, 13.277], [-3.869, 2.219, 13.278], [-3.835, 0.014, 14.938], [-0.021, 6.621, 14.94], [-1.978, 3.346, 14.942], [-3.894, -2.209, 16.587], [-0.02, 4.406, 16.588], [-1.918, 1.121, 16.587], [-1.944, -1.113, 18.184], [-0.022, 2.218, 18.204], [-3.868, 2.218, 18.184], [-0.021, -0.003, 19.822], [-3.868, -0.004, 19.821], [-1.945, 3.327, 19.822], [-3.87, -2.223, 21.465], [-1.947, 1.108, 21.465], [-0.023, 4.44, 21.445]]}, "structure_relaxed_in_r2scan": {"lattice_angstrom": [[0.0, 6.662, 0.0], [-5.77, -3.331, 0.0], [1.882, 3.331, 39.322]], "species": ["Er", "Er", "Er", "S", "S", "S", "Er", "Er", "Si", "Si", "Si", "Si", "Si", "Si", "Si", "Si", "Si", "Si", "Si", "Si", "Si", "Si", "Si", "Si", "Si", "Si", "Si", "Si", "Si", "Si", "Si", "Si", "Si", "Si", "Si", "Si", "Si", "Si", "Si", "Si", "Si", "Si", "Si", "Si", "Si", "Si", "Si", "Si", "Si", "Si", "Si", "Si", "Si", "Si", "Si", "Si", "Er", "Er", "S", "S", "S", "Er", "Er", "Er", "S", "S", "S", "Er", "Er", "Er", "S", "S", "S"], "cartesian_positions_angstrom": [[-1.956, -1.034, -16.468], [-0.026, 2.186, -16.48], [-3.752, 2.185, -16.494], [-3.861, -0.007, -14.904], [-1.905, 3.37, -14.925], [-5.728, 3.306, -14.934], [-3.837, 4.441, -13.333], [-5.759, 1.11, -13.34], [-1.92, -1.074, -11.458], [-3.823, 2.212, -11.454], [-0.029, 2.204, -11.459], [-5.74, 3.317, -10.601], [-3.866, -0.012, -10.608], [-1.919, 3.358, -10.606], [-1.926, 3.33, -8.245], [-5.775, 3.335, -8.242], [-3.844, 0.005, -8.246], [-1.92, 1.11, -7.461], [-5.766, 1.109, -7.467], [-3.844, 4.442, -7.467], [-1.923, 1.11, -5.104], [-3.846, -2.221, -5.104], [0.0, 4.442, -5.104], [0.0, 2.221, -4.318], [-1.923, -1.11, -4.318], [-3.846, 2.221, -4.318], [0.0, 2.221, -1.963], [-1.923, -1.11, -1.963], [-3.846, 2.221, -1.963], [-3.846, 0.0, -1.178], [0.0, 6.662, -1.178], [-1.923, 3.331, -1.178], [-3.846, 0.0, 1.178], [0.0, 6.662, 1.178], [-1.923, 3.331, 1.178], [-1.923, 1.11, 1.963], [-3.846, -2.221, 1.963], [0.0, 4.442, 1.963], [-1.923, 1.11, 4.318], [-3.846, -2.221, 4.318], [0.0, 4.442, 4.318], [0.0, 2.221, 5.104], [-1.923, -1.11, 5.104], [-3.846, 2.221, 5.104], [-1.929, 5.551, 7.471], [-3.852, 2.221, 7.472], [-5.773, -1.111, 7.465], [-3.85, -0.004, 8.256], [-1.92, 3.326, 8.252], [-5.771, 3.332, 8.254], [-1.955, 3.344, 10.615], [-3.832, 0.012, 10.622], [-0.008, 6.636, 10.62], [-3.871, -2.213, 11.472], [-0.007, 4.408, 11.476], [-1.9, 1.125, 11.477], [-1.939, -1.11, 13.371], [-3.862, 2.221, 13.364], [-3.836, 0.008, 14.942], [-0.023, 6.622, 14.962], [-1.971, 3.356, 14.972], [-3.946, -2.185, 16.534], [0.025, 4.365, 16.508], [-1.902, 1.144, 16.52], [-1.96, -1.109, 18.118], [-0.024, 2.209, 18.11], [-3.865, 2.233, 18.101], [-0.024, -0.0, 19.684], [-3.989, 0.056, 19.677], [-1.827, 3.275, 19.693], [-3.856, -2.223, 21.248], [-1.951, 1.097, 21.266], [-0.022, 4.453, 21.257]]}}, {"contact_face": "(111)", "contact_strains_percent": [-0.0, -0.0], "area_angstrom2": 38.4, "formula": "Er13S12Si48", "electron_barrier_eV": 0.37, "hole_barrier_eV": 0.75, "interface_energy_J_per_m2": 0.43, "k_mesh": [6, 6, 1], "largest_force_eV_per_angstrom": 0.053, "relaxation_settled": true, "thickest_mixed_layer_angstrom": 0.0, "contact_atoms": 25, "contact_atoms_over_3.6_angstrom_from_the_semiconductors": 21, "structure_from_the_learned_potential": {"lattice_angstrom": [[0.0, 6.662, 0.0], [-5.77, -3.331, 0.0], [-0.017, -2.231, 40.052]], "species": ["Er", "Er", "Er", "S", "S", "S", "Er", "Er", "Si", "Si", "Si", "Si", "Si", "Si", "Si", "Si", "Si", "Si", "Si", "Si", "Si", "Si", "Si", "Si", "Si", "Si", "Si", "Si", "Si", "Si", "Si", "Si", "Si", "Si", "Si", "Si", "Si", "Si", "Si", "Si", "Si", "Si", "Si", "Si", "Si", "Si", "Si", "Si", "Si", "Si", "Si", "Si", "Si", "Si", "Si", "Si", "Er", "Er", "S", "S", "S", "Er", "Er", "Er", "S", "S", "S", "Er", "Er", "Er", "S", "S", "S"], "cartesian_positions_angstrom": [[-5.764, -1.131, -16.782], [-1.897, 5.568, -16.782], [-3.862, 2.237, -16.782], [-1.934, 1.123, -15.152], [-5.764, 1.097, -15.15], [-3.824, 4.455, -15.152], [-1.92, 3.332, -13.506], [-3.842, 0.002, -13.508], [-1.944, 5.535, -11.498], [-3.807, 2.203, -11.499], [-5.759, -1.078, -11.5], [-5.76, 3.332, -10.717], [-1.912, 3.331, -10.537], [-3.836, 0.001, -10.537], [-5.764, 3.334, -8.324], [-1.918, 3.334, -8.206], [-3.842, 0.002, -8.206], [-1.898, 1.101, -7.463], [-5.765, 1.137, -7.462], [-3.861, 4.433, -7.463], [-1.923, 1.11, -5.104], [-3.846, -2.221, -5.104], [0.0, 4.442, -5.104], [0.0, 2.221, -4.318], [-1.923, -1.11, -4.318], [-3.846, 2.221, -4.318], [0.0, 2.221, -1.963], [-1.923, -1.11, -1.963], [-3.846, 2.221, -1.963], [-3.846, 0.0, -1.178], [0.0, 6.662, -1.178], [-1.923, 3.331, -1.178], [-3.846, 0.0, 1.178], [0.0, 6.662, 1.178], [-1.923, 3.331, 1.178], [-1.923, 1.11, 1.963], [-3.846, -2.221, 1.963], [0.0, 4.442, 1.963], [-1.923, 1.11, 4.318], [-3.846, -2.221, 4.318], [0.0, 4.442, 4.318], [0.0, 2.221, 5.104], [-1.923, -1.11, 5.104], [-3.846, 2.221, 5.104], [-1.91, 5.562, 7.464], [-5.776, -1.134, 7.463], [-3.872, 2.231, 7.463], [-1.93, 3.33, 8.205], [-3.853, -0.002, 8.205], [-5.776, 3.33, 8.323], [-1.935, 3.329, 10.538], [-3.858, -0.002, 10.538], [-0.012, 6.66, 10.712], [-1.964, 1.124, 11.498], [-3.832, 4.453, 11.499], [-0.012, 4.406, 11.498], [-3.862, -0.004, 13.504], [-1.938, 3.325, 13.507], [-1.952, 5.54, 15.149], [-3.846, 2.209, 15.149], [-0.013, 2.236, 15.15], [-3.882, 4.425, 16.781], [-1.915, 1.093, 16.781], [-0.015, 4.462, 16.782], [-1.936, 3.328, 18.389], [-3.859, -0.003, 18.388], [-0.012, 6.66, 18.404], [-0.012, 2.216, 20.025], [-1.935, 5.547, 20.025], [-3.859, 2.216, 20.026], [-3.858, 4.438, 21.664], [-0.012, 4.437, 21.65], [-1.935, 1.106, 21.663]]}, "structure_relaxed_in_r2scan": {"lattice_angstrom": [[0.0, 6.662, 0.0], [-5.77, -3.331, 0.0], [-0.003, -2.227, 39.637]], "species": ["Er", "Er", "Er", "S", "S", "S", "Er", "Er", "Si", "Si", "Si", "Si", "Si", "Si", "Si", "Si", "Si", "Si", "Si", "Si", "Si", "Si", "Si", "Si", "Si", "Si", "Si", "Si", "Si", "Si", "Si", "Si", "Si", "Si", "Si", "Si", "Si", "Si", "Si", "Si", "Si", "Si", "Si", "Si", "Si", "Si", "Si", "Si", "Si", "Si", "Si", "Si", "Si", "Si", "Si", "Si", "Er", "Er", "S", "S", "S", "Er", "Er", "Er", "S", "S", "S", "Er", "Er", "Er", "S", "S", "S"], "cartesian_positions_angstrom": [[-5.726, -1.183, -16.611], [-1.884, 5.587, -16.622], [-3.927, 2.26, -16.639], [-1.946, 1.134, -15.083], [-5.774, 1.082, -15.073], [-3.826, 4.448, -15.053], [-1.916, 3.331, -13.49], [-3.838, 0.002, -13.484], [-1.951, 5.541, -11.493], [-3.816, 2.207, -11.495], [-5.771, -1.074, -11.494], [-5.763, 3.332, -10.717], [-1.92, 3.332, -10.543], [-3.842, 0.002, -10.542], [-5.768, 3.334, -8.328], [-1.924, 3.334, -8.207], [-3.846, 0.003, -8.206], [-1.899, 1.1, -7.467], [-5.765, 1.132, -7.466], [-3.86, 4.431, -7.466], [-1.923, 1.11, -5.104], [-3.846, -2.221, -5.104], [0.0, 4.442, -5.104], [0.0, 2.221, -4.318], [-1.923, -1.11, -4.318], [-3.846, 2.221, -4.318], [0.0, 2.221, -1.963], [-1.923, -1.11, -1.963], [-3.846, 2.221, -1.963], [-3.846, 0.0, -1.178], [0.0, 6.662, -1.178], [-1.923, 3.331, -1.178], [-3.846, 0.0, 1.178], [0.0, 6.662, 1.178], [-1.923, 3.331, 1.178], [-1.923, 1.11, 1.963], [-3.846, -2.221, 1.963], [0.0, 4.442, 1.963], [-1.923, 1.11, 4.318], [-3.846, -2.221, 4.318], [0.0, 4.442, 4.318], [0.0, 2.221, 5.104], [-1.923, -1.11, 5.104], [-3.846, 2.221, 5.104], [-1.911, 5.564, 7.472], [-5.777, -1.131, 7.472], [-3.872, 2.232, 7.473], [-1.926, 3.33, 8.219], [-3.849, -0.003, 8.22], [-5.772, 3.329, 8.34], [-1.931, 3.329, 10.561], [-3.854, -0.0, 10.562], [-0.011, 6.662, 10.735], [-1.958, 1.125, 11.516], [-3.822, 4.454, 11.513], [-0.003, 4.404, 11.514], [-3.86, 0.0, 13.523], [-1.938, 3.33, 13.517], [-1.954, 5.544, 15.1], [-3.83, 2.197, 15.126], [-0.004, 2.252, 15.117], [-3.895, 4.406, 16.672], [-1.854, 1.073, 16.688], [-0.05, 4.513, 16.66], [-1.935, 3.314, 18.264], [-3.839, -0.002, 18.283], [-0.003, 6.671, 18.27], [-0.007, 2.218, 19.849], [-1.812, 5.493, 19.837], [-3.972, 2.273, 19.861], [-3.848, 4.452, 21.43], [-0.01, 4.428, 21.424], [-1.944, 1.106, 21.412]]}}, {"contact_face": "(111)", "contact_strains_percent": [-0.0, -0.0], "area_angstrom2": 89.7, "formula": "Er29S28Si112", "electron_barrier_eV": 0.46, "hole_barrier_eV": 0.66, "interface_energy_J_per_m2": 0.71, "k_mesh": [4, 4, 1], "largest_force_eV_per_angstrom": 0.037, "relaxation_settled": true, "thickest_mixed_layer_angstrom": 0.0, "contact_atoms": 57, "contact_atoms_over_3.6_angstrom_from_the_semiconductors": 49, "structure_from_the_learned_potential": {"lattice_angstrom": [[-1.923, 9.993, 0.0], [-7.693, -6.662, 0.0], [3.863, 0.596, 40.09]], "species": ["Er", "Er", "Er", "Er", "Er", "Er", "Er", "S", "S", "S", "S", "S", "S", "S", "Er", "Er", "Er", "Er", "Si", "Si", "Si", "Si", "Si", "Si", "Si", "Si", "Si", "Si", "Si", "Si", "Si", "Si", "Si", "Si", "Si", "Si", "Si", "Si", "Si", "Si", "Si", "Si", "Si", "Si", "Si", "Si", "Si", "Si", "Si", "Si", "Si", "Si", "Si", "Si", "Si", "Si", "Si", "Si", "Si", "Si", "Si", "Si", "Si", "Si", "Si", "Si", "Si", "Si", "Si", "Si", "Si", "Si", "Si", "Si", "Si", "Si", "Si", "Si", "Si", "Si", "Si", "Si", "Si", "Si", "Si", "Si", "Si", "Si", "Si", "Si", "Si", "Si", "Si", "Si", "Si", "Si", "Si", "Si", "Si", "Si", "Si", "Si", "Si", "Si", "Si", "Si", "Si", "Si", "Si", "Si", "Si", "Si", "Si", "Si", "Si", "Si", "Si", "Si", "Si", "Si", "Si", "Si", "Si", "Si", "Si", "Si", "Si", "Si", "Si", "Si", "Er", "Er", "Er", "Er", "S", "S", "S", "S", "S", "S", "S", "Er", "Er", "Er", "Er", "Er", "Er", "Er", "S", "S", "S", "S", "S", "S", "S", "Er", "Er", "Er", "Er", "Er", "Er", "Er", "S", "S", "S", "S", "S", "S", "S"], "cartesian_positions_angstrom": [[-3.744, -2.136, -16.939], [-2.133, 9.345, -16.811], [-2.672, 5.497, -16.831], [-6.195, 4.062, -16.798], [-7.341, -3.477, -16.773], [-3.176, 1.638, -16.759], [-6.749, 0.254, -16.705], [-4.003, 3.733, -15.244], [-4.504, -0.169, -15.231], [-3.553, 7.551, -15.217], [-5.099, -3.811, -15.201], [-7.65, 2.37, -15.165], [-0.918, 1.399, -15.134], [-8.228, -1.409, -15.09], [-1.926, 3.363, -13.522], [-1.483, 7.4, -13.463], [-3.832, -2.099, -13.306], [-7.88, 4.442, -13.257], [-3.78, 2.208, -11.579], [-5.789, -1.089, -11.526], [-1.817, -1.106, -11.508], [-5.779, 5.546, -11.48], [-7.729, -4.36, -11.381], [-1.953, 5.471, -11.39], [-7.701, 2.22, -11.381], [-5.694, 3.301, -10.682], [-3.816, 0.005, -10.688], [-3.846, 6.669, -10.618], [-7.694, -0.035, -10.612], [-5.758, -3.281, -10.587], [-7.683, -6.615, -10.566], [-1.976, 3.291, -10.465], [-3.83, -0.01, -8.303], [-5.766, 3.33, -8.295], [-3.857, 6.668, -8.251], [-7.693, 0.01, -8.248], [-5.753, -3.333, -8.232], [-7.685, -6.645, -8.216], [-1.919, 3.336, -8.149], [-5.75, 1.11, -7.487], [-1.928, 7.776, -7.47], [-3.842, -2.209, -7.465], [-7.674, 4.44, -7.465], [-3.865, 4.45, -7.46], [-7.669, -2.21, -7.454], [-1.93, 1.096, -7.451], [-7.693, -2.221, -5.104], [-1.923, 7.773, -5.104], [-5.77, 1.11, -5.104], [-7.693, 4.442, -5.104], [-1.923, 1.11, -5.104], [-3.846, 4.442, -5.104], [-3.846, -2.221, -5.104], [-5.77, -1.11, -4.318], [-7.693, 2.221, -4.318], [-3.846, 2.221, -4.318], [-5.77, 5.552, -4.318], [-7.693, -4.442, -4.318], [-1.923, 5.552, -4.318], [-1.923, -1.11, -4.318], [-5.77, -1.11, -1.963], [-7.693, 2.221, -1.963], [-3.846, 2.221, -1.963], [-5.77, 5.552, -1.963], [-7.693, -4.442, -1.963], [-1.923, 5.552, -1.963], [-1.923, -1.11, -1.963], [-3.846, 0.0, -1.178], [-5.77, 3.331, -1.178], [-1.923, 3.331, -1.178], [-3.846, 6.662, -1.178], [-5.77, -3.331, -1.178], [-7.693, 0.0, -1.178], [-1.923, 9.993, -1.178], [-3.846, 0.0, 1.178], [-5.77, 3.331, 1.178], [-1.923, 3.331, 1.178], [-3.846, 6.662, 1.178], [-5.77, -3.331, 1.178], [-7.693, 0.0, 1.178], [-1.923, 9.993, 1.178], [-1.923, 1.11, 1.963], [-3.846, 4.442, 1.963], [-7.693, -2.221, 1.963], [-1.923, 7.773, 1.963], [-3.846, -2.221, 1.963], [-5.77, 1.11, 1.963], [-7.693, 4.442, 1.963], [-1.923, 1.11, 4.318], [-3.846, 4.442, 4.318], [-7.693, -2.221, 4.318], [-1.923, 7.773, 4.318], [-3.846, -2.221, 4.318], [-5.77, 1.11, 4.318], [-7.693, 4.442, 4.318], [-7.693, -4.442, 5.104], [-1.923, 5.552, 5.104], [-5.77, -1.11, 5.104], [-7.693, 2.221, 5.104], [-1.923, -1.11, 5.104], [-3.846, 2.221, 5.104], [-5.77, 5.552, 5.104], [-5.759, 5.566, 7.45], [-7.717, 2.21, 7.453], [-3.83, 2.209, 7.459], [-7.714, -4.439, 7.464], [-1.927, -1.122, 7.463], [-5.766, -1.114, 7.47], [-1.942, 5.55, 7.486], [-5.776, 3.327, 8.146], [-5.777, -3.35, 8.209], [-0.017, 0.002, 8.229], [-7.695, -0.009, 8.246], [-3.835, -0.007, 8.252], [-1.932, 3.331, 8.294], [-3.86, 6.674, 8.303], [-5.719, 3.373, 10.462], [-5.79, -3.374, 10.558], [-1.946, 9.947, 10.584], [-7.696, 0.037, 10.612], [-3.849, -0.004, 10.622], [-3.888, 6.661, 10.689], [-2.006, 3.368, 10.68], [-7.668, 4.362, 11.362], [-7.694, -2.222, 11.38], [-5.744, 1.193, 11.39], [-1.917, 1.128, 11.482], [-3.967, -2.226, 11.507], [-1.913, 7.753, 11.526], [-3.921, 4.456, 11.581], [-7.477, -4.437, 13.284], [-1.963, -1.22, 13.292], [-6.288, -0.701, 13.481], [-5.809, 3.317, 13.509], [-7.219, 1.436, 15.087], [-6.847, 5.284, 15.114], [-7.804, -2.348, 15.161], [-4.199, -0.868, 15.206], [-0.732, 0.5, 15.201], [-3.248, 6.844, 15.23], [-3.752, 2.945, 15.246], [-8.696, -0.238, 16.704], [-4.586, 5.039, 16.755], [-8.108, 3.494, 16.773], [-1.559, 2.618, 16.796], [-5.624, -2.662, 16.802], [-5.085, 1.179, 16.83], [-2.088, -1.178, 16.932], [-1.766, 8.451, 18.416], [-5.921, 3.258, 18.408], [-7.023, -4.412, 18.374], [-2.368, 4.7, 18.381], [-3.474, -2.943, 18.448], [-6.506, -0.59, 18.379], [-2.912, 0.915, 18.465], [-6.754, 5.304, 20.041], [-3.192, 6.751, 20.042], [-4.313, -0.864, 20.043], [-7.272, 1.478, 20.04], [-0.698, 0.528, 20.041], [-3.737, 2.968, 20.067], [-7.848, -2.352, 20.016], [-8.11, 3.561, 21.639], [-4.56, 5.033, 21.714], [-5.663, -2.641, 21.681], [-8.671, -0.299, 21.624], [-2.127, -1.169, 21.672], [-5.077, 1.206, 21.711], [-1.525, 2.58, 21.706]]}, "structure_relaxed_in_r2scan": {"lattice_angstrom": [[-1.923, 9.993, 0.0], [-7.693, -6.662, 0.0], [3.821, 0.576, 39.736]], "species": ["Er", "Er", "Er", "Er", "Er", "Er", "Er", "S", "S", "S", "S", "S", "S", "S", "Er", "Er", "Er", "Er", "Si", "Si", "Si", "Si", "Si", "Si", "Si", "Si", "Si", "Si", "Si", "Si", "Si", "Si", "Si", "Si", "Si", "Si", "Si", "Si", "Si", "Si", "Si", "Si", "Si", "Si", "Si", "Si", "Si", "Si", "Si", "Si", "Si", "Si", "Si", "Si", "Si", "Si", "Si", "Si", "Si", "Si", "Si", "Si", "Si", "Si", "Si", "Si", "Si", "Si", "Si", "Si", "Si", "Si", "Si", "Si", "Si", "Si", "Si", "Si", "Si", "Si", "Si", "Si", "Si", "Si", "Si", "Si", "Si", "Si", "Si", "Si", "Si", "Si", "Si", "Si", "Si", "Si", "Si", "Si", "Si", "Si", "Si", "Si", "Si", "Si", "Si", "Si", "Si", "Si", "Si", "Si", "Si", "Si", "Si", "Si", "Si", "Si", "Si", "Si", "Si", "Si", "Si", "Si", "Si", "Si", "Si", "Si", "Si", "Si", "Si", "Si", "Er", "Er", "Er", "Er", "S", "S", "S", "S", "S", "S", "S", "Er", "Er", "Er", "Er", "Er", "Er", "Er", "S", "S", "S", "S", "S", "S", "S", "Er", "Er", "Er", "Er", "Er", "Er", "Er", "S", "S", "S", "S", "S", "S", "S"], "cartesian_positions_angstrom": [[-3.703, -2.146, -16.783], [-2.12, 9.344, -16.683], [-2.652, 5.5, -16.718], [-6.158, 4.049, -16.656], [-7.305, -3.486, -16.648], [-3.166, 1.621, -16.616], [-6.73, 0.241, -16.577], [-3.963, 3.753, -15.173], [-4.496, -0.164, -15.153], [-3.507, 7.545, -15.143], [-5.076, -3.813, -15.134], [-7.625, 2.375, -15.114], [-0.908, 1.395, -15.073], [-8.198, -1.434, -15.041], [-1.892, 3.37, -13.501], [-1.408, 7.351, -13.481], [-3.815, -2.108, -13.224], [-7.908, 4.44, -13.237], [-3.8, 2.196, -11.617], [-5.805, -1.099, -11.541], [-1.822, -1.101, -11.505], [-5.8, 5.542, -11.478], [-7.729, -4.365, -11.37], [-1.984, 5.484, -11.4], [-7.714, 2.218, -11.393], [-5.703, 3.296, -10.696], [-3.828, 0.001, -10.691], [-3.872, 6.676, -10.614], [-7.706, -0.038, -10.626], [-5.768, -3.281, -10.574], [-7.685, -6.623, -10.562], [-2.002, 3.284, -10.493], [-3.842, -0.009, -8.314], [-5.774, 3.326, -8.309], [-3.873, 6.662, -8.252], [-7.698, 0.008, -8.26], [-5.762, -3.334, -8.23], [-7.698, -6.646, -8.216], [-1.924, 3.336, -8.169], [-5.758, 1.11, -7.492], [-1.935, 7.771, -7.473], [-3.851, -2.207, -7.46], [-7.679, 4.436, -7.464], [-3.871, 4.444, -7.464], [-7.679, -2.211, -7.456], [-1.942, 1.098, -7.454], [-7.693, -2.221, -5.104], [-1.923, 7.773, -5.104], [-5.77, 1.11, -5.104], [-7.693, 4.442, -5.104], [-1.923, 1.11, -5.104], [-3.846, 4.442, -5.104], [-3.846, -2.221, -5.104], [-5.77, -1.11, -4.318], [-7.693, 2.221, -4.318], [-3.846, 2.221, -4.318], [-5.77, 5.552, -4.318], [-7.693, -4.442, -4.318], [-1.923, 5.552, -4.318], [-1.923, -1.11, -4.318], [-5.77, -1.11, -1.963], [-7.693, 2.221, -1.963], [-3.846, 2.221, -1.963], [-5.77, 5.552, -1.963], [-7.693, -4.442, -1.963], [-1.923, 5.552, -1.963], [-1.923, -1.11, -1.963], [-3.846, 0.0, -1.178], [-5.77, 3.331, -1.178], [-1.923, 3.331, -1.178], [-3.846, 6.662, -1.178], [-5.77, -3.331, -1.178], [-7.693, 0.0, -1.178], [-1.923, 9.993, -1.178], [-3.846, 0.0, 1.178], [-5.77, 3.331, 1.178], [-1.923, 3.331, 1.178], [-3.846, 6.662, 1.178], [-5.77, -3.331, 1.178], [-7.693, 0.0, 1.178], [-1.923, 9.993, 1.178], [-1.923, 1.11, 1.963], [-3.846, 4.442, 1.963], [-7.693, -2.221, 1.963], [-1.923, 7.773, 1.963], [-3.846, -2.221, 1.963], [-5.77, 1.11, 1.963], [-7.693, 4.442, 1.963], [-1.923, 1.11, 4.318], [-3.846, 4.442, 4.318], [-7.693, -2.221, 4.318], [-1.923, 7.773, 4.318], [-3.846, -2.221, 4.318], [-5.77, 1.11, 4.318], [-7.693, 4.442, 4.318], [-7.693, -4.442, 5.104], [-1.923, 5.552, 5.104], [-5.77, -1.11, 5.104], [-7.693, 2.221, 5.104], [-1.923, -1.11, 5.104], [-3.846, 2.221, 5.104], [-5.77, 5.552, 5.104], [-5.752, 5.564, 7.459], [-7.708, 2.211, 7.462], [-3.823, 2.221, 7.469], [-7.708, -4.434, 7.468], [-1.921, -1.123, 7.464], [-5.757, -1.108, 7.478], [-1.936, 5.553, 7.495], [-5.771, 3.326, 8.179], [-5.766, -3.346, 8.225], [-0.009, 0.004, 8.235], [-7.688, -0.007, 8.268], [-3.821, 0.004, 8.263], [-1.92, 3.338, 8.317], [-3.852, 6.672, 8.319], [-5.698, 3.378, 10.509], [-5.778, -3.364, 10.576], [-1.927, 9.945, 10.584], [-7.682, 0.04, 10.642], [-3.82, -0.007, 10.631], [-3.867, 6.662, 10.698], [-1.991, 3.37, 10.708], [-7.664, 4.372, 11.383], [-7.673, -2.217, 11.414], [-5.712, 1.18, 11.423], [-1.886, 1.126, 11.493], [-3.945, -2.226, 11.517], [-1.893, 7.763, 11.553], [-3.899, 4.467, 11.628], [-7.464, -4.428, 13.287], [-1.964, -1.216, 13.246], [-6.341, -0.656, 13.527], [-5.821, 3.311, 13.522], [-7.225, 1.462, 15.085], [-6.826, 5.284, 15.109], [-7.801, -2.354, 15.156], [-4.228, -0.862, 15.178], [-0.731, 0.504, 15.177], [-3.234, 6.847, 15.202], [-3.77, 2.933, 15.224], [-8.691, -0.22, 16.626], [-4.568, 5.063, 16.664], [-8.119, 3.508, 16.694], [-1.571, 2.637, 16.703], [-5.612, -2.658, 16.726], [-5.08, 1.182, 16.764], [-2.109, -1.159, 16.824], [-1.786, 8.448, 18.313], [-5.935, 3.26, 18.309], [-7.044, -4.4, 18.286], [-2.376, 4.692, 18.293], [-3.471, -2.951, 18.339], [-6.511, -0.589, 18.281], [-2.905, 0.905, 18.355], [-6.763, 5.297, 19.897], [-3.206, 6.738, 19.893], [-4.318, -0.868, 19.882], [-7.286, 1.467, 19.912], [-0.706, 0.526, 19.904], [-3.757, 2.92, 19.903], [-7.845, -2.32, 19.892], [-8.132, 3.552, 21.448], [-4.558, 4.999, 21.503], [-5.667, -2.662, 21.482], [-8.698, -0.305, 21.434], [-2.127, -1.184, 21.476], [-5.092, 1.188, 21.509], [-1.535, 2.57, 21.498]]}}], "notes_on_the_results": {"notes": ["the search could add or remove atoms at the chemical potentials given, as if from a reservoir, and the interface energy includes what that gained; had the two crystals been their only source, with pure elements left over, the same cells would give 0.94 J/m², or less if those elements reacted in turn"]}, "run_times": ["structure search with the learned potential PET-MAD, 3 runs (73 to 169 atoms): 346 to 600 s each on 16 vCPUs (AMD EPYC, Intel Xeon).", "r²SCAN relaxation in our DFT code, 3 runs (73 to 169 atoms): 40 to 288 s each on 16 vCPUs (AMD EPYC).", "r²SCAN single point in our DFT code (73 atoms): 164 s on 16 vCPUs (AMD EPYC).", "r²SCAN single point in our DFT code, 2 runs (73 to 169 atoms): 56 to 171 s each on 16 vCPUs (AMD EPYC)."]}